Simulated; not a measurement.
{"formula": "BaLaCdTaO6", "space_group": "Cm", "property": "relaxed structure and formation energy", "method": {"name": "r²SCAN", "program": "dft", "known_error": "On oxides and halides in our tests, it missed measured formation enthalpies by 0.07 eV per atom and volumes by 1% on average. Its competing phases and elements may have used any of our builds. Put on one zero, their energies agreed within 0.13 meV per atom in nine of ten, but about one magnetic run in fifty ended in another state."}, "notes": ["A learned potential took the relaxation's first steps, and DFT finished it. No distortion of lower symmetry was looked for, except any that an order of spins or orbitals brings, so the crystal may be unstable against one.", "The values with spin–orbit coupling rest on a further run, with no atom moved. All the others leave it out.", "The hull is built from a list of measured and predicted phases of these elements, in the same method. Most of those were relaxed by a learned potential and then loosely by DFT, which in a few left the potential's cell as it was.", "In our tests the cohesive energies of 22 transition metals missed by 0.4 eV per atom on average, and a compound carries its elements' errors in proportion.", "A label such as O1 counts that element's sites, in the structure's order.", "Our list of phases has no other structure of this formula, so none was compared.", "In a wide-gap oxide of Ti, V, Nb, Ta, Mo or W, the gap in r²SCAN is typically 0 to 15% below the measured edge of absorption, by our tests."], "structure": {"cell": {"a": 10.1, "b": 5.89, "c": 5.916, "beta": 124.93}, "sites": [["Ba", "2a", 0, 0, 0], ["La", "2a", 0.498, 0, 0.4728], ["Cd", "2a", 0.2508, 0, 0.7444], ["Ta", "2a", 0.7494, 0, 0.2474], ["O", "2a", 0.5193, 0, 0.899], ["O", "2a", 0.9775, 0, 0.545], ["O", "4b", 0.1904, 0.2793, 0.4349], ["O", "4b", 0.2966, 0.2463, 0.0833]], "relaxed_in": "r²SCAN", "before_relaxation": {"source": "a calculated one from the Alexandria database", "space_group": "Cm", "cell": {"a": 10.21, "b": 5.954, "c": 5.963, "beta": 124.67}, "sites": [["Ba", "2a", 0, 0, 0], ["La", "2a", 0.4971, 0, 0.468], ["Cd", "2a", 0.2502, 0, 0.7419], ["Ta", "2a", 0.7492, 0, 0.2457], ["O", "2a", 0.5208, 0, 0.8932], ["O", "2a", 0.9747, 0, 0.543], ["O", "4b", 0.1865, 0.2813, 0.4312], ["O", "4b", 0.2979, 0.2449, 0.0859]]}}, "values": {"formation_energy_eV_per_atom": -3.003, "energy_above_hull_meV_per_atom": 32, "cohesive_energy_eV_per_atom": 6.21, "band_gap_eV": 4.2, "gap_is_direct": false, "least_direct_gap_eV": 4.23, "density_g_per_cm3": 7.66, "volume_Å3_per_atom": 14.43, "magnetic_order": "none", "formation_energy_with_spin_orbit_eV_per_atom": -3.002, "band_gap_with_spin_orbit_eV": 4.12, "least_direct_gap_with_spin_orbit_eV": 4.18, "dimensions_of_bonding": 3, "is_polar": true, "nearest_neighbours_Å": {"Ta–O": 1.94, "Cd–O": 2.27, "La–O": 2.41, "Ba–O": 2.57}, "neighbours": {"Ba": "12 O at 2.57 to 3.36 Å", "La": "7 O (5 at 2.41 to 2.49 and 2 at 3.00 Å) [4 more O at 3.41 to 3.45 Å]", "Cd": "6 O (2 at 2.27, 3 at 2.30 and 1 at 2.31 Å) [CdO₆ octahedron, angles 78 to 94°]", "Ta": "6 O at 1.94 to 2.04 Å [TaO₆ octahedron, angles 81 to 98°]", "O1 and O4": "1 Ta at 1.98 to 2.04 Å, 1 Cd at 2.30 to 2.31 Å, 1 La at 2.41 to 2.49 Å and 2 Ba at 2.80 to 3.10 Å", "O2": "1 Ta at 1.94 Å, 1 Cd at 2.30 Å, 1 Ba at 2.57 Å and 2 La at 3.00 Å", "O3": "1 Ta at 2.01 Å, 1 Cd at 2.27 Å, 1 La at 2.45 Å and 2 Ba at 2.71 and 3.27 Å"}, "shortest_distances_of_other_pairs_Å": {"La–Ta": 3.48, "La–Cd": 3.53, "Ba–Ta": 3.58, "Ba–Cd": 3.6}, "lowest_mixture_of_other_formulas": [{"formula": "Ba3CdTa2O9", "space_group": "P-3m1", "share_of_atoms": 0.5, "formation_energy_eV_per_atom": -3.063, "structure_is_from": "the Materials Project"}, {"formula": "La3TaO7", "space_group": "Cmcm", "share_of_atoms": 0.367, "formation_energy_eV_per_atom": -3.646, "structure_is_from": "the Materials Project"}, {"formula": "CdO", "space_group": "Fm-3m", "share_of_atoms": 0.133, "formation_energy_eV_per_atom": -1.257, "structure_is_from": "the Materials Project"}], "energy_above_that_mixture_meV_per_atom": 32}, "notes_on_the_results": {"notes": ["Through its 12 O, Ba shares faces with 2 La, 4 Cd and 4 Ta, edges with 4 La, and corners with 12 Ba. Through its 7 O, La shares faces with 2 Ba, edges with 4 Ba, 3 Cd and 3 Ta, and corners with 2 La, 1 Cd and 1 Ta. Through its 6 O, Cd shares faces with 4 Ba, edges with 3 La, and corners with 1 La and 6 Ta. Through its 6 O, Ta shares faces with 4 Ba, edges with 3 La, and corners with 1 La and 6 Cd.", "The formation energy is relative to bcc Ba, double hcp La, hcp Cd, bcc Ta and O₂ molecules.", "No moments survive from a start with parallel spins.", "The band gap is indirect, from the zone-boundary point k = (1, 0, −0.5) to a point near k = (0.76, 0, −0.71). The least direct gap lies at the zone-boundary point k = (1, 0, −0.5). Here k is in the reciprocal axes of the conventional cell."]}, "run_times": {"relaxation_and_ground_state": ["The learned potential PET-MAD, first guess at the structure, which DFT may not use (10 atoms): 12 s on 4 vCPUs (AMD EPYC).", "r²SCAN single point, 3 runs (10 atoms): from 10 s (48 k-points) to 37 s (294 k-points) on 4 vCPUs (Intel Xeon), summing to 67 s.", "r²SCAN relaxation (10 atoms, 4×4×4 k-mesh, 6 steps): 27 s on 4 vCPUs (Intel Xeon).", "r²SCAN single point with band energies, 3 runs (10 atoms, 4×4×4 k-mesh): from 16 s (bands at 45 k-points) to 34 s (bands at 136 k-points) on 4 vCPUs (Intel Xeon), summing to 75 s.", "r²SCAN+SOC single point with band energies (10 atoms, 48 k-points, bands at 12 k-points): 21 s on 16 vCPUs (Intel Xeon).", "Together these used 18 vCPU-minutes."]}}